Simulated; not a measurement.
{"formula": "LaCoSn3", "space_group": "Cmmm", "property": "magnetic ground state among collinear orders", "method": {"name": "r²SCAN", "program": "dft", "known_error": "On metals of V to Ni other than oxides and halides in our tests, it told rightly whether a magnet has a net moment or is an antiferromagnet in 82 of 96, made strong magnets' net moments 14% too large on average, and gave moments to 13 of 22 that have no magnetic order. Its competing phases and elements may have used any of our builds. Put on one zero, their energies agreed within 0.13 meV per atom in nine of ten, but about one magnetic run in fifty ended in another state."}, "notes": ["The moments are spins alone, and a site's is that within a sphere whose radius is about 0.4 of its atom's shortest bond.", "The values with spin–orbit coupling rest on a further run, with no atom moved and the spins started along c. All the others leave it out.", "Moments that are too large can reverse the polarisation's sign, as they do in iron.", "r²SCAN puts the magnetic metals Cr, Fe and Co too low in energy beside many of their compounds, so one that has been made can seem unstable, most of all where that element is among its competing phases. r²SCAN puts grey tin, the reference for Sn, about 0.1 eV per atom too far below white tin, the metal (against the real difference in Mehl et al., arXiv:2010.07168). So a metal's formation energy can be about 0.1 eV too high for each Sn atom, as our fit to measured intermetallics also finds, with a wide scatter. That changes its energy above the hull only where elemental Sn is a competing phase.", "In our tests r²SCAN made most magnetic metals' net moments too large, a few by over half. A weak moment can be several times too large, and even a large one may not be real."], "caution": "Some of these results are doubtful; see the notes after them.", "structure": {"cell": {"a": 4.543, "b": 23.899, "c": 4.525}, "sites": [["La", "4i", 0, 0.169, 0], ["Co", "4j", 0, 0.3912, 0.5], ["Sn", "4i", 0, 0.4396, 0], ["Sn", "4j", 0, 0.0606, 0.5], ["Sn", "4j", 0, 0.2871, 0.5]], "relaxed_in": "r²SCAN", "starting_structure": "a calculated one from the Alexandria database"}, "values": {"magnetic_order": "ferromagnetic", "kind_of_order_is_decided_in_this_method": false, "net_moment_μB_per_formula_unit": 0.91, "magnetisation_T": 0.086, "site_moments_μB": {"Co": 0.93}, "spin_polarisation_at_fermi_level_percent": -36, "with_spin_orbit": {"sizes_of_spin_moments_μB": {"Co": 0.9}, "net_spin_moment_μB_per_formula_unit": 0.87}, "without_it_on_the_same_k_points": {"sizes_of_spin_moments_μB": {"Co": 0.91}, "net_spin_moment_μB_per_formula_unit": 0.88}, "list_of_orders": [{"order": "spins opposed in none of the Co–Co pairs at 4.53 Å, none at 4.54 Å and all at 7.12 Å", "energy_meV_per_magnetic_atom": -4.8}, {"order": "spins opposed in all of the Co–Co pairs at 4.53 Å, none at 4.54 Å and all at 7.12 Å", "energy_meV_per_magnetic_atom": -4.2}, {"order": "spins opposed in all of the Co–Co pairs at 4.53 Å, none at 4.54 Å and none at 7.12 Å", "energy_meV_per_magnetic_atom": -2.7}, {"order": "spins opposed in none of the Co–Co pairs at 4.53 Å, all at 4.54 Å and half at 7.12 Å", "energy_meV_per_magnetic_atom": -1.6}, {"order": "parallel spins", "energy_meV_per_magnetic_atom": 0}]}, "ground_state": {"method": "r²SCAN", "program": "dft", "energy_above_hull_meV_per_atom": 23}, "notes_on_the_results": {"notes": ["By their coarse meshes of k-points, the list's energies can be several meV off.", "The polarisation is averaged over about 0.1 eV, and is negative since it favours the minority spin.", "Another structure of this formula, one built by analogy with a form of LaCoGe₃, in space group I4mm, lies 7 meV per atom below the crystal.", "The magnetic order is undecided, since the lowest states are too close to rank with confidence. One of them has opposed spins and no net moment, and the values are for another.", "This is the lowest state found from 14 collinear starts. The list's distances and energies, per Co, are from rougher runs with fewer k-points, on the structure relaxed from parallel spins. With the full k-points, and relaxed only where that promised a gain, the best other state lies 3.8 meV per Co higher. The list leaves out further states, from +1.4 up."]}}